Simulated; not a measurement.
{"formula": "C10H10N2NiS8", "space_group": "P2_1/c", "property": "electric field gradients and quadrupole couplings", "method": {"name": "r²SCAN+rVV10", "program": "our DFT code", "known_error": "In our tests on 74 crystals, 83 quadrupole couplings of various elements lay typically 10% from the measured ones, and within 25% four times in five, though small ones can be far off."}, "notes": ["The gradients are for atoms at rest. Vzz is the tensor's principal value of largest size. A coupling is the size of eQVzz/h, for the isotope's tabulated quadrupole moment Q (Stone, IAEA, INDC(NDS)-0833, 2021). A site's number counts its element's sites in the structure's order.", "The gradient at Ni is less sure than the known error says. In our repeats of gradients over 0.3 × 10²¹ V/m² that passed our other checks, our DFT code's and VASP's sizes differed by over a quarter at 17 of 48 sites of Ni and 12 of 44 of Ir, against 4% of all others.", "Our tests had no ²H, and no ¹⁴N in a molecule. Where water or a CH₃, NH₃ or NH₄ group turns, a measured coupling is an average, and can be far smaller."], "caution": "Some of these results are doubtful; see the notes after them.", "values": {"sites": {"N": {"Vzz_1e21_V_per_m2": -6.0, "asymmetry": 0.21, "Vzz_axis": "at 89° to its shortest bond (to C)", "isotope": "14N", "quadrupole_coupling_size_MHz": 2.97, "highest_NQR_line_MHz": 2.38}, "H1": {"Vzz_1e21_V_per_m2": 2.68, "asymmetry": 0.08, "isotope": "2H", "quadrupole_coupling_size_MHz": 0.185, "highest_NQR_line_MHz": 0.142}, "H2": {"Vzz_1e21_V_per_m2": 2.75, "asymmetry": 0.04, "isotope": "2H", "quadrupole_coupling_size_MHz": 0.19, "highest_NQR_line_MHz": 0.144}, "H3": {"Vzz_1e21_V_per_m2": 2.63, "asymmetry": 0.09, "isotope": "2H", "quadrupole_coupling_size_MHz": 0.182, "highest_NQR_line_MHz": 0.141}, "H4": {"Vzz_1e21_V_per_m2": 2.81, "asymmetry": 0.04, "isotope": "2H", "quadrupole_coupling_size_MHz": 0.194, "highest_NQR_line_MHz": 0.147}, "H5": {"Vzz_1e21_V_per_m2": 2.74, "asymmetry": 0.04, "isotope": "2H", "quadrupole_coupling_size_MHz": 0.19, "highest_NQR_line_MHz": 0.144}, "Ni": {"Vzz_1e21_V_per_m2": -12.0, "asymmetry": 0.55, "isotope": "61Ni", "quadrupole_coupling_size_MHz": 46.9, "highest_NQR_line_MHz": 24.6}, "C1": {"Vzz_1e21_V_per_m2": -1.46, "asymmetry": 0.13}, "C2": {"Vzz_1e21_V_per_m2": -1.86, "asymmetry": 0.2}, "C3": {"Vzz_1e21_V_per_m2": -1.27, "asymmetry": 0.38}, "C4": {"Vzz_1e21_V_per_m2": 3.99, "asymmetry": 0.2}, "C5": {"Vzz_1e21_V_per_m2": 1.12, "asymmetry": 0.34}, "S1": {"Vzz_1e21_V_per_m2": -19.2, "asymmetry": 0.84, "isotope": "33S", "quadrupole_coupling_size_MHz": 32.2, "highest_NQR_line_MHz": 17.9}, "S2": {"Vzz_1e21_V_per_m2": 15.9, "asymmetry": 0.11, "isotope": "33S", "quadrupole_coupling_size_MHz": 26.6, "highest_NQR_line_MHz": 13.3}, "S3": {"Vzz_1e21_V_per_m2": 15.3, "asymmetry": 0.22, "isotope": "33S", "quadrupole_coupling_size_MHz": 25.7, "highest_NQR_line_MHz": 12.9}, "S4": {"Vzz_1e21_V_per_m2": 18.5, "asymmetry": 0.78, "isotope": "33S", "quadrupole_coupling_size_MHz": 31.1, "highest_NQR_line_MHz": 17.0}}}, "structure": {"cell": {"a": 7.271, "b": 21.245, "c": 5.621, "beta": 110.44}, "sites": [["N", "4e", 0.0618, 0.1268, 0.4237], ["H", "4e", 0.2572, 0.1529, 0.2518], ["H", "4e", 0.2647, 0.2359, 0.5728], ["H", "4e", 0.346, 0.0966, 0.4987], ["H", "4e", 0.3544, 0.1802, 0.8203], ["H", "4e", 0.5022, 0.2023, 0.6428], ["Ni", "2a", 0, 0, 0], ["C", "4e", 0.0185, 0.088, 0.5921], ["C", "4e", 0.0974, 0.654, 0.2564], ["C", "4e", 0.1819, 0.5832, 0.9519], ["C", "4e", 0.2639, 0.1405, 0.4428], ["C", "4e", 0.3516, 0.1931, 0.631], ["S", "4e", 0.0971, 0.7019, 0.486], ["S", "4e", 0.1846, 0.0482, 0.8343], ["S", "4e", 0.2654, 0.5376, 0.7656], ["S", "4e", 0.3121, 0.6291, 0.2091]], "relaxed_in": "r²SCAN+rVV10", "starting_structure": "a measured one from the Crystallography Open Database"}, "ground_state": {"method": "r²SCAN+rVV10", "program": "our DFT code", "energy_above_hull_meV_per_atom": 190, "magnetic_order": "none"}, "notes_on_the_results": {"notes": ["By Löwdin's projections, N's p orbital along the axis of Vzz holds 1.47 electrons, and the two across it 1.19 each on average. These counts move charge from anions to cations, so they compare only between sites with like neighbours, and to about 0.03 electron. In our tests such counts followed large changes of a gradient, but not always those of about 10%.", "Where the asymmetry is near 1, Vzz's sign and axis say little.", "The remaining notes are on the crystal's structure and ground state.", "In r²SCAN+rVV10, a gap as narrow as this crystal's is often half the real one, or less."]}, "run_times": {"this_property": ["Our DFT code, r²SCAN+rVV10 single point with electric field gradients (62 atoms, 60 k-points): 52 s on 16 vCPUs (Intel Xeon).", "Our DFT code, r²SCAN+rVV10 single point (62 atoms, 60 k-points): 68 s on 16 vCPUs (Intel Xeon).", "Together these used 32 vCPU-minutes."]}}